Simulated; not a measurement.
{"formula": "Ba2Ac2Fe4O11", "space_group": "Cmmm", "property": "electric field gradients and quadrupole couplings", "method": {"name": "r²SCAN+U (U = 2.5 eV on Fe)", "program": "dft", "known_error": "In our tests on 74 crystals, none a known magnet or with a U, 83 quadrupole couplings lay typically 10% from the measured ones, but small ones can be far off, and in four salts with nearly degenerate d orbitals Fe's Mössbauer splittings were mostly 1.6 to 3 times too large."}, "notes": ["The gradients are for atoms at rest. Vzz is the tensor's principal value of largest size. A coupling is the size of eQVzz/h, for the isotope's tabulated quadrupole moment Q (Stone, IAEA, INDC(NDS)-0833, 2021). A site's number counts its element's sites in the structure's order.", "We haven't compared a gradient at Ac with measurement, so the known error doesn't cover it.", "The gradients are those of the magnetic state, whose order, uneven filling of the orbitals or slight distortion can give a site a gradient or an asymmetry that the structure's symmetry forbids. Where it makes a site's atoms differ, the largest is given. An NQR line leaves out the hyperfine field of that order, which would split it.", "The values leave out spin–orbit coupling.", "The remaining notes are on the crystal's structure and ground state.", "In our tests on oxides, the gap in r²SCAN with a U missed measured ones by 0.5 eV on average, and was about as often too wide as too narrow.", "r²SCAN+U can choose the wrong magnetic order, or give one to a crystal that really has none."], "caution": "Some of these results are doubtful; see the notes after them.", "values": {"sites": {"Ba": {"Vzz_1e21_V_per_m2": 6.69, "asymmetry": 0.87, "isotope": "137Ba", "quadrupole_coupling_size_MHz": 38.2, "highest_NQR_line_MHz": 21.3}, "Fe1": {"Vzz_1e21_V_per_m2": -5.48, "asymmetry": 0.3}, "Fe2": {"Vzz_1e21_V_per_m2": 5.35, "asymmetry": 0.23}, "Ac": {"Vzz_1e21_V_per_m2": -13.5, "asymmetry": 0.1}, "O1": {"Vzz_1e21_V_per_m2": 4.65, "asymmetry": 0.2, "Vzz_axis": "along b (towards a neighbouring Fe)", "isotope": "17O", "quadrupole_coupling_size_MHz": 2.88, "highest_NQR_line_MHz": 0.857}, "O2": {"Vzz_1e21_V_per_m2": 6.12, "asymmetry": 0.92, "Vzz_axis": "along c", "isotope": "17O", "quadrupole_coupling_size_MHz": 3.79, "highest_NQR_line_MHz": 1.02}, "O3": {"Vzz_1e21_V_per_m2": 5.06, "asymmetry": 0.15, "Vzz_axis": "along c (towards a neighbouring Fe)", "isotope": "17O", "quadrupole_coupling_size_MHz": 3.13, "highest_NQR_line_MHz": 0.935}, "O4": {"Vzz_1e21_V_per_m2": 5.66, "asymmetry": 0.02, "Vzz_axis": "along b (towards a neighbouring Fe)", "isotope": "17O", "quadrupole_coupling_size_MHz": 3.5, "highest_NQR_line_MHz": 1.05}, "O5": {"Vzz_1e21_V_per_m2": 5.61, "asymmetry": 0.46, "Vzz_axis": "towards a neighbouring Fe", "isotope": "17O", "quadrupole_coupling_size_MHz": 3.47, "highest_NQR_line_MHz": 1.0}}}, "structure": {"cell": {"a": 8.077, "b": 15.899, "c": 3.979}, "sites": [["Ba", "4e", 0.25, 0.25, 0], ["Fe", "4j", 0, 0.1313, 0.5], ["Fe", "4j", 0, 0.3749, 0.5], ["Ac", "4g", 0.265, 0, 0], ["O", "2c", 0.5, 0, 0.5], ["O", "4i", 0, 0.0997, 0], ["O", "4i", 0, 0.3785, 0], ["O", "4j", 0, 0.2497, 0.5], ["O", "8q", 0.2401, 0.1114, 0.5]], "relaxed_in": "r²SCAN+U (U = 2.5 eV on Fe)", "starting_structure": "a guess, made by putting other elements into another crystal's structure, and relaxing or resizing it with learned potentials"}, "ground_state": {"method": "r²SCAN+U", "program": "dft", "energy_above_hull_meV_per_atom": 0, "magnetic_order": "antiferromagnetic"}, "notes_on_the_results": {"notes": ["By Löwdin's projections, O2's p orbital along the axis of Vzz holds 1.62 electrons, and the two across it 1.71 each on average; O4's p orbital along the axis of Vzz holds 1.63 electrons, and the two across it 1.73 each on average; O5's p orbital along the axis of Vzz holds 1.63 electrons, and the two across it 1.71 each on average. These counts move charge from anions to cations, so they compare only between sites with like neighbours, and to about 0.03 electron. In our tests an imbalance of under 0.2 electron followed the gradient poorly.", "Where the asymmetry is near 1, Vzz's sign and axis say little."]}, "run_times": {"this_property": ["r²SCAN+U single point with electric field gradients (38 atoms, 75 k-points, spin-polarised): 22 s on 16 vCPUs (AMD EPYC).", "r²SCAN+U single point (38 atoms, 75 k-points, spin-polarised): 32 s on 16 vCPUs (AMD EPYC).", "Together these used 14 vCPU-minutes."]}}